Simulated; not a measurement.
{"formula": "Cs5ClF4", "space_group": "C2/m", "property": "relaxed structure and formation energy", "method": {"name": "r²SCAN+rVV10", "program": "dft"}, "notes": ["A learned potential took the relaxation's first steps, and DFT finished it. No distortion of lower symmetry was looked for, except any that an order of spins or orbitals brings, so the crystal may be unstable against one.", "The hull is built from a list of measured and predicted phases of these elements, in the same method. Most of those were relaxed by a learned potential and then loosely by DFT, which in a few left the potential's cell as it was.", "A label such as Cs1 counts that element's sites, in the structure's order.", "The formation energy is relative to bcc Cs, Cl₂ molecules and F₂ molecules.", "Our list of phases has no other structure of this formula, so none was compared.", "The gap of a halide in r²SCAN+rVV10 is typically 25 to 35% too narrow, by our tests."], "structure": {"cell": {"a": 14.308, "b": 4.309, "c": 10.768, "beta": 119.44}, "sites": [["Cs", "2a", 0, 0, 0], ["Cs", "4i", 0.2076, 0, 0.8233], ["Cs", "4i", 0.3838, 0, 0.6205], ["Cl", "2c", 0, 0, 0.5], ["F", "4i", 0.2044, 0, 0.2847], ["F", "4i", 0.4089, 0, 0.1028]], "relaxed_in": "r²SCAN+rVV10", "before_relaxation": {"source": "a calculated one from the Alexandria database", "space_group": "C2/m", "cell": {"a": 14.687, "b": 4.401, "c": 11.104, "beta": 119.03}, "sites": [["Cs", "2a", 0, 0, 0], ["Cs", "4i", 0.2079, 0, 0.8194], ["Cs", "4i", 0.3903, 0, 0.6265], ["Cl", "2c", 0, 0, 0.5], ["F", "4i", 0.1971, 0, 0.2837], ["F", "4i", 0.4034, 0, 0.0977]]}}, "values": {"formation_energy_eV_per_atom": -2.769, "energy_above_hull_meV_per_atom": 34, "cohesive_energy_eV_per_atom": 3.64, "band_gap_eV": 5.83, "gap_is_direct": true, "least_direct_gap_eV": 5.83, "density_g_per_cm3": 4.46, "volume_Å3_per_atom": 28.91, "magnetic_order": "none", "dimensions_of_bonding": 3, "is_polar": false, "nearest_neighbours_Å": {"Cs–F": 2.92, "Cs–Cl": 3.28}, "neighbours": {"Cs1": "6 F (4 at 3.00 and 2 at 3.02 Å) [CsF₆ octahedron]", "Cs2": "5 F (1 at 2.97, 2 at 3.00 and 2 at 3.06 Å) and 1 Cl at 3.28 Å [CsF₅Cl octahedron, angles 86 to 97°]", "Cs3": "4 F (2 at 2.92, 1 at 3.00 and 1 at 3.25 Å) and 2 Cl at 3.35 Å [CsF₄Cl₂ octahedron, uneven bonds, angles 80 to 99°]", "Cl": "6 Cs (2 at 3.28 and 4 at 3.35 Å)", "F1": "6 Cs at 2.92 to 3.25 Å", "F2": "6 Cs (1 at 2.97, 3 at 3.00 and 2 at 3.06 Å)"}, "lowest_mixture_of_other_formulas": [{"formula": "CsF", "space_group": "Fm-3m", "share_of_atoms": 0.8, "formation_energy_eV_per_atom": -2.919, "structure_is_from": "the Materials Project"}, {"formula": "CsCl", "space_group": "Pm-3m", "share_of_atoms": 0.2, "formation_energy_eV_per_atom": -2.341, "structure_is_from": "the Materials Project"}], "energy_above_that_mixture_meV_per_atom": 34}, "notes_on_the_results": {"notes": ["The relaxed crystal is itself among the listed phases, one from Alexandria.", "No moments survive from a start with parallel spins.", "The band gap is direct, at Γ."], "on_the_method": {"known_error": "On compounds with a large volume per atom in our tests, it missed measured formation enthalpies by 0.06 eV per atom and volumes by 1.7% on average. Its competing phases and elements may have used any of our builds. Put on one zero, their energies agreed within 0.13 meV per atom in nine of ten, but about one magnetic run in fifty ended in another state."}}, "run_times": {"relaxation_and_ground_state": ["The learned potential PET-MAD, first guess at the structure, which DFT may not use (10 atoms): 12 s on 4 vCPUs (Intel Xeon).", "r²SCAN+rVV10 single point (10 atoms, 36 k-points, spin-polarised): 18 s on 4 vCPUs (Intel Xeon).", "r²SCAN+rVV10 single point (10 atoms, 144 k-points): 11 s on 16 vCPUs (Intel Xeon).", "r²SCAN+rVV10 relaxation (10 atoms, 36 k-points, 5 steps): 8 s on 16 vCPUs (Intel Xeon).", "r²SCAN+rVV10 single point with band energies (10 atoms, 36 k-points, bands at 86 k-points): 9 s on 16 vCPUs (Intel Xeon).", "r²SCAN+rVV10 single point with band energies (10 atoms, 36 k-points, bands at 20 k-points): 15 s on 4 vCPUs (Intel Xeon).", "Together these used 10 vCPU-minutes."]}}